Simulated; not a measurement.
{"formula": "Pd5AuP", "space_group": "P4/mmm", "property": "plasma frequency and Fermi velocity", "method": {"name": "r²SCAN", "program": "The DFT code and BoltzTraP2 26.3.1", "known_error": "In our tests on 28 metals, its plasma frequencies missed the measured ones by 13% in the median and were mostly too high, most of all in the magnets Fe and FeSn, at 1.7 and 2.6 times the measured."}, "notes": ["BoltzTraP2 interpolated the bands from 450 irreducible k-points. The sums over the Fermi surface are at 300 K, without spin–orbit coupling. The plasma frequency is Drude's, unscreened. All electrons are taken to have one mean free path λ, which isn't calculated. Correlations that make electrons heavier are left out."], "values": {"plasma_frequency_eV": 4.12, "rms_fermi_velocity_1e5_m_per_s": 4.9, "resistivity_times_mean_free_path_1e-16_ohm_m2": 15.5, "lowest_plasma_frequency_eV": 3.52, "highest_plasma_frequency_eV": 4.39, "resistivity_times_mean_free_path_along_best_axis_1e-16_ohm_m2": 14.2, "resistivity_times_mean_free_path_along_worst_axis_1e-16_ohm_m2": 19.1}, "structure": {"cell": {"a": 3.928, "c": 6.966}, "sites": [["Pd", "1a", 0, 0, 0], ["Pd", "4i", 0, 0.5, 0.3011], ["Au", "1c", 0.5, 0.5, 0], ["P", "1d", 0.5, 0.5, 0.5]], "relaxed_in": "r²SCAN", "starting_structure": "a calculated one from the Alexandria database"}, "ground_state": {"method": "r²SCAN", "program": "dft", "energy_above_hull_meV_per_atom": 13, "magnetic_order": "none"}, "notes_on_the_results": {"notes": ["The plasma frequency is 4.39 eV in the ab plane and 3.52 along c, with a root mean square of 4.12. On their own k-mesh, these sums have 0.42 states per eV and atom at the Fermi level.", "The resistivity times λ is 14.2 × 10⁻¹⁶ Ω m² in the ab plane and 19.1 along c, with a harmonic mean of 15.5.", "The remaining notes are on the crystal's structure and ground state.", "The crystal lies 13 meV per atom above another structure of this formula, one built by analogy in space group P4/mmm too but with its atoms arranged differently."]}, "run_times": {"this_property": ["r²SCAN single point with band energies, 2 runs (7 atoms, 392 k-points): 13 s (bands at 192 k-points) and 15 s (bands at 75 k-points) on 4 vCPUs (AMD EPYC).", "r²SCAN single point with band energies, 3 runs (7 atoms, 392 k-points): from 7 s (bands at 320 k-points) to 9 s (bands at 450 k-points) on 16 vCPUs (AMD EPYC), summing to 24 s.", "BoltzTraP2, band interpolation and Boltzmann transport, 3 runs (7 atoms, 5 bands): from 6 s (75 irreducible k-points) to 7 s (450 irreducible k-points) on 4 vCPUs (Intel Xeon), summing to 20 s.", "Together these used 9.6 vCPU-minutes."]}}